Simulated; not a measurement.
{"formula": "Ba2Pt4CuSb3", "space_group": "P-4m2", "property": "Bader charges", "method": {"name": "r²SCAN, with Bader's analysis of the density", "program": "our DFT code", "known_error": "In our tests on over 100 crystals, our DFT code's and VASP's mean charges of an element differed by 0.01 e in the median, and by about 0.3 e at most, in perchlorates, where our DFT code's match a calculation with all the electrons."}, "notes": ["Sites are numbered by element in the order of the structure's list, and are given only where an element's atoms differ by 0.05 e or more.", "A Bader charge is not an oxidation state: in a salt it's usually smaller, and in an alloy it also counts how the atoms share the space.", "Our own script averages the atoms' charges, and gives any maximum of the density on a bond between two like atoms of a non-metal or metalloid to those atoms.", "Electrons between the atoms, as in an electride, count as an atom's unless the density has a maximum there.", "The values leave out spin–orbit coupling."], "structure": {"cell": {"a": 4.69, "c": 10.516}, "sites": [["Ba", "2g", 0, 0.5, 0.2563], ["Pt", "1a", 0, 0, 0], ["Pt", "1b", 0.5, 0.5, 0], ["Pt", "2g", 0, 0.5, 0.6163], ["Cu", "1c", 0.5, 0.5, 0.5], ["Sb", "1d", 0, 0, 0.5], ["Sb", "2g", 0, 0.5, 0.8721]], "relaxed_in": "r²SCAN", "starting_structure": "a calculated one from the Alexandria database"}, "values": {"mean_charges_e": {"Ba": 1.31, "Pt": -0.96, "Cu": 0.17, "Sb": 0.34}, "charges_of_unlike_sites_e": {"Pt1": -0.82, "Pt2": -0.84, "Pt3": -1.08, "Sb1": 0.29, "Sb2": 0.37}, "mean_basin_volumes_Å3": {"Ba": 24.7, "Pt": 25.0, "Cu": 15.1, "Sb": 22.3}}, "ground_state": {"method": "r²SCAN", "program": "our DFT code", "energy_above_hull_meV_per_atom": 26, "magnetic_order": "none"}, "run_times": {"this_property": ["Our DFT code, r²SCAN single point with Bader charges (10 atoms, 384 k-points): 39 s on 4 vCPUs (AMD EPYC)."]}}